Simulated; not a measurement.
{"material": "amorphous Al₉₂Zr₈ oxide", "nominal_atomic_percent": {"Al": 36.22, "O": 60.63, "Zr": 3.15}, "how_its_cells_were_made": "The learned potential PET-MAD-S 1.6 cooled 6 melts of about 100 atoms (starting temperature 3000 to 3300 K) at 67 to 72 K/ps, with its pressure corrected to DFT's, to 45% of their starting temperature, and then to 300 K in a few ps. VASP, in r²SCAN+rVV10 without spin, then relaxed each glass's atoms and volume at 0 K. Springs kept the hot anions from pairing. So fast a quench leaves more disorder than a real glass has, and the composition may really crystallise or unmix.", "cell": "Number 5 of 6. One cell's values scatter about the glass's.", "atoms_in_the_cell": {"Al": 36, "O": 60, "Zr": 3}, "structure": {"method": "A learned potential's quench, last relaxed in r²SCAN+rVV10 by our DFT code.", "cubic_cell_side_angstrom": 10.157, "positions_angstrom": {"Al": [[2.77, 2.8, 7.81], [3.3, 8.5, 3.09], [9.0, 2.38, 9.35], [9.8, 4.8, 2.51], [2.04, 6.15, 2.02], [9.34, 6.26, 5.13], [7.52, 2.73, 4.09], [9.62, 9.91, 10.1], [7.9, 0.11, 7.36], [3.88, 3.67, 2.03], [9.77, 7.27, 0.09], [9.09, 2.08, 2.08], [1.68, 4.43, 4.94], [8.45, 9.92, 4.42], [4.54, 5.93, 4.12], [4.82, 1.12, 2.85], [6.25, 1.93, 0.14], [5.25, 4.31, 9.54], [0.91, 8.95, 5.47], [3.77, 5.07, 6.82], [3.63, 6.85, 8.9], [4.78, 9.73, 0.11], [2.37, 8.61, 0.33], [5.28, 7.18, 1.22], [7.23, 8.07, 9.1], [0.97, 6.57, 7.11], [8.56, 5.44, 8.67], [3.49, 7.68, 5.96], [5.08, 0.82, 7.29], [0.16, 9.08, 2.36], [7.09, 3.19, 7.22], [4.8, 3.3, 5.13], [6.36, 6.34, 6.57], [5.59, 9.18, 5.12], [7.4, 7.05, 3.62], [2.7, 9.71, 7.49]], "O": [[6.47, 0.08, 6.32], [9.42, 4.07, 9.33], [2.8, 0.22, 0.45], [4.07, 8.53, 1.4], [0.81, 2.85, 4.63], [6.07, 8.41, 0.16], [4.53, 6.64, 7.36], [7.16, 8.79, 4.11], [2.62, 4.59, 1.26], [5.67, 0.67, 9.01], [9.05, 6.36, 3.33], [8.3, 1.24, 3.48], [6.93, 7.75, 7.46], [1.2, 5.21, 3.38], [8.39, 3.67, 2.86], [4.22, 4.25, 3.62], [2.32, 5.59, 8.0], [3.12, 3.51, 5.97], [4.2, 9.4, 6.45], [0.28, 5.91, 1.11], [8.34, 9.48, 8.9], [4.93, 6.02, 10.0], [7.58, 6.34, 5.24], [9.01, 0.15, 6.02], [5.35, 4.96, 5.67], [8.04, 1.83, 0.61], [2.97, 5.94, 5.4], [4.16, 3.99, 8.22], [5.77, 2.26, 3.93], [1.03, 2.99, 7.46], [10.04, 7.61, 6.03], [8.11, 3.06, 5.68], [0.18, 1.26, 9.53], [0.38, 5.23, 5.96], [2.11, 7.99, 7.11], [3.53, 6.7, 2.86], [2.41, 6.76, 0.12], [2.28, 2.98, 9.58], [1.69, 8.27, 2.09], [3.31, 2.03, 2.41], [5.07, 7.46, 5.02], [0.14, 0.6, 1.76], [7.34, 5.02, 7.5], [8.27, 1.85, 7.83], [6.06, 6.49, 2.66], [5.17, 3.35, 0.86], [5.55, 2.45, 6.58], [4.54, 9.79, 3.73], [9.1, 8.57, 1.22], [10.15, 6.33, 8.6], [5.54, 0.76, 1.32], [8.08, 6.68, 9.83], [6.62, 3.27, 9.06], [0.72, 8.68, 9.74], [1.34, 0.22, 6.45], [0.26, 3.23, 1.55], [10.02, 9.24, 4.02], [3.58, 8.71, 9.03], [3.39, 1.17, 7.8], [2.43, 8.47, 4.64]], "Zr": [[1.75, 1.79, 0.93], [1.31, 4.77, 9.7], [0.02, 2.0, 6.16]]}}, "density": {"method": "The volume that VASP's r²SCAN+rVV10 gave after the learned potential's quench.", "known_error": "It was 4% from the measured density (root mean square) in 45 oxide glasses and dense films.", "g_per_cm3": 3.49}, "thermal_conductivity": {"method": "Calculated by the harmonic theory of Allen and Feldman, in r²SCAN+rVV10 without spin, by our plane-wave PAW DFT code. That relaxed the cell's atoms again at its volume, to 0.003 eV/Å, and found its force constants by perturbation theory, at 500 eV and Γ. They were interpolated to 4×4×4 wavevectors, with the long-ranged forces of the Born charges. A mode's diffusivity sums its couplings to the others by the heat flux, and we gave that sum's delta function a Gaussian's standard deviation of 1.6 meV, which is four spacings of the lower half of the modes. The modes have Bose–Einstein statistics, and the structure is frozen at every temperature. Anharmonicity, the long free paths of sound waves, any electrons' heat and a film's interfaces are left out.", "known_error": "It usually reads low, and it failed its check on films. For about 55 bulk oxide glasses at room temperature, it gave a median 0.8 of the measured value, and 0.65 to 1.1 for eight in ten. About a quarter of those were measured as diffusivities, which we multiplied by our own heat capacities. For 19 oxide and nitride films the median was 0.8 too, but that range was 0.5 to 1.6, and it predicted the changes between one laboratory's films no better than assuming none. In–Zn and In–Ga–Zn oxides read 0.45 to 0.75, and no oxide of Hf or Zr could be checked. Other temperatures are nearly unchecked, and the cold values can be much lower still, as Si₃N₄'s was at 100 K.", "cautions": ["Some of these results are doubtful; see the notes after them."], "at_300_k_w_per_m_k": 1.49, "along_x_y_and_z_at_300_k_w_per_m_k": [1.41, 1.55, 1.51], "by_temperature_w_per_m_k": {"100 K": 0.537, "150 K": 0.873, "200 K": 1.14, "250 K": 1.34, "300 K": 1.49, "400 K": 1.68, "500 K": 1.79, "600 K": 1.86}, "notes_on_the_results": {"cautions": ["In this cell, halving or doubling the Gaussian changes the value at 100 K by 11%."]}}, "dielectric_response": {"method": "Perturbation theory in r²SCAN+rVV10 by our DFT code, on a shifted 2×2×2 mesh, with the ions' part from the harmonic modes at Γ. One soft mode can dominate that part in a cell.", "known_error": "These weren't themselves checked against measurements. In 356 oxide cells both constants were a median 2% above those of a method in VASP, whose static constant erred by about 25% against measured oxides. That one was 1.6 to 1.8 times too high for five of nine films with much La or Zr, and only 0.4 to 0.6 of the four highest measured constants, those of Nb₂O₅, SrTa₂O₆, LaLuO₃ and a bismuth borate.", "electronic_dielectric_constant": 3.02, "static_dielectric_constant": 9.81, "mean_born_charges_e": {"Al": 2.83, "O": -1.92, "Zr": 4.49}}, "run_times": ["r²SCAN+rVV10 relaxation, perturbation theory with a field and Allen–Feldman sums in our DFT code (99 atoms): 321 s on 16 vCPUs (AMD EPYC)."]}